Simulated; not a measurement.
{"formula": "Ta4Co5As5", "space_group": "I-4", "property": "orbital make-up of the electronic states", "method": {"name": "r²SCAN, with Löwdin's projections of the states", "program": "our DFT code", "known_error": "In our tests on 61 crystals, our DFT code and VASP agreed within 0.05 eV on a centre and 1 point on a share nine times in ten, but another choice of orbitals often changes a share by 10 to 60% of itself, and typically moves a centre by 0.1 eV, or by 0.3 for an early metal's d and 0.7 for a metal's p."}, "notes": ["Our DFT code projects the states on free atoms' orbitals, made orthogonal by Löwdin's method, and our own script averages over energy, so counts and shares are approximate.", "A shell's centre is the mean energy of the middle 80% of its filled states, over all its element's atoms, and its marks are the means around their 10% and 90% points. Its count includes its share of the bonds, so a formally empty shell has one too.", "Energies are from the valence-band top, and states are counted down to −12 eV, or −17 for Ta 5d, As 4s and As 4p. A shell may have gaps between its marks, so its centre is a mean and needn't be a level. Weight in a distant band can pull a mark far out, and the centre too.", "The shares of the highest filled and the lowest empty state are means over any states that are degenerate with them. Those within 0.3 eV can differ, since a flatter band nearby can outweigh that state.", "The rest of the states lies in shells that aren't named, such as most elements' outer s, or in no orbital, as between the atoms. Most metals' empty p shells aren't projected on, so their neighbours' counts and shares take in part of that weight.", "These states are calculated without spin–orbit coupling, which would split Ta 5d.", "The remaining notes are on the crystal's structure and ground state.", "The gap in r²SCAN is typically 20 to 30% too narrow, by our tests."], "values": {"filled_shells": {"Ta 5d": {"electrons_per_atom": 4.0, "centre_eV": -2.69, "lower_mark_eV": -6.6, "upper_mark_eV": -0.7}, "Co 3d": {"electrons_per_atom": 8.0, "centre_eV": -1.76, "lower_mark_eV": -3.8, "upper_mark_eV": -0.5}, "As 4s": {"electrons_per_atom": 1.6, "centre_eV": -11.7, "lower_mark_eV": -12.4, "upper_mark_eV": -8.0}, "As 4p": {"electrons_per_atom": 3.7, "centre_eV": -3.91, "lower_mark_eV": -6.0, "upper_mark_eV": -1.0}}, "shares_within_0.3_eV_of_the_valence_band_top_percent": {"Co 3d": 64, "Ta 5d": 15, "As 4p": 15, "As 4s": 1, "the rest": 5}, "shares_within_0.3_eV_of_the_conduction_band_bottom_percent": {"Co 3d": 49, "Ta 5d": 33, "As 4p": 12, "As 4s": 2, "the rest": 4}, "shares_of_the_highest_filled_state_percent": {"Co 3d": 65, "As 4p": 17, "Ta 5d": 13, "As 4s": 1, "the rest": 5}, "shares_of_the_lowest_empty_state_percent": {"Co 3d": 55, "Ta 5d": 25, "As 4p": 12, "As 4s": 4, "the rest": 4}}, "structure": {"cell": {"a": 8.854, "c": 5.656}, "sites": [["Ta", "8g", 0.0979, 0.2003, 0.2517], ["Co", "2a", 0, 0, 0], ["Co", "8g", 0.1061, 0.7095, 0.4876], ["As", "2c", 0, 0.5, 0.25], ["As", "8g", 0.0946, 0.2124, 0.7512]], "relaxed_in": "r²SCAN", "starting_structure": "a calculated one from the Open Quantum Materials Database"}, "ground_state": {"method": "r²SCAN", "program": "our DFT code", "energy_above_hull_meV_per_atom": 0, "magnetic_order": "none"}, "run_times": {"this_property": ["Our DFT code, r²SCAN single point with density of states (14 atoms, 6×6×6 k-mesh, 12×12×12 k-mesh for the density of states): 81 s on 16 vCPUs (AMD EPYC)."]}}